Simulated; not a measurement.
{"formula": "HgZn3Se4", "space_group": "Pmn2_1", "property": "point defect", "of": {"defect": "interstitial H"}, "method": {"name": "r²SCAN+rVV10 supercell at one k-point, searched from several starting structures in PBEsol, corrected for its size, and set against HSE06's band edges", "program": "VASP 6.6.1, with our DFT code for the band edges and the permittivity, and pydefect 0.10.1 for the correction", "known_error": "Hydrogen's levels were 0.07 eV from measured ones on average in eight semiconductors; formation energies were 0.5 eV off for Schottky and Frenkel pairs, nearly all in halides, and a like calculation of neutral oxygen vacancies was 0.8 eV off."}, "notes": ["Charges from +1 to −1 were calculated, in a supercell of 48 atoms whose images lie 9.7 Å apart. There, at one mean-value k-point, away from Γ, VASP relaxed eleven defect structures with PBEsol, and then, with r²SCAN+rVV10, the best at each charge that the defect held. A relaxation stops, often at its first step in the second functional, once it is predicted to gain under 4 meV more in the first or 8 meV in the second, and that gain is counted. One that runs out of steps may have up to 50 meV left. The size correction (after Kumagai and Oba) uses a static permittivity of 10.9 to 11.7 by axis.", "H₂ is taken as no richer than at 1000 K and 1 bar, and all else is at 0 K.", "Only its likeliest places were calculated, so a lower one may have been missed. Only the nearest neighbours are listed, so longer bonds may be left out.", "The remaining notes are on the crystal's structure and ground state.", "Without spin–orbit coupling, a narrow gap in r²SCAN+rVV10 of a compound of Sb, Te, Hg or Tl can be too wide as well as too narrow."], "values": {"host_band_gap_eV": 1.69, "stable_charges": [1, -1], "transition_levels": [{"charges": "+1/-1", "above_valence_band_eV": 1.46, "below_conduction_band_eV": 0.23}], "formation_energy_with_fermi_level_at_valence_band_top_eV": {"+1": 0.72, "-1": 3.63}, "formation_energy_with_fermi_level_in_mid_gap_eV": 1.56, "growth_for_these_energies": {"favours_the_defect": "most", "chemical_potentials_from_elements_at_0_K_eV": {"H": -0.71}, "in_equilibrium_with": ["H₂ gas at 1000 K and 1 bar"]}}, "structure": {"cell": {"a": 8.127, "b": 7.031, "c": 6.69}, "sites": [["Hg", "2a", 0, 0.1651, 0], ["Zn", "2a", 0, 0.8261, 0.4948], ["Zn", "4b", 0.2495, 0.3357, 0.4927], ["Se", "2a", 0, 0.161, 0.3953], ["Se", "2a", 0, 0.8109, 0.86], ["Se", "4b", 0.2364, 0.6579, 0.3583]], "relaxed_in": "r²SCAN+rVV10", "starting_structure": "a calculated one from the Alexandria database"}, "ground_state": {"method": "r²SCAN+rVV10", "program": "our DFT code", "energy_above_hull_meV_per_atom": 15, "magnetic_order": "none"}, "notes_on_the_results": {"notes": ["Aligned by the mean electrostatic potential, HSE06's valence-band top lies 0.30 eV below r²SCAN+rVV10's, and its conduction-band bottom 0.28 eV above r²SCAN+rVV10's, whose gap is 1.12 eV with the supercell's settings. These values leave out spin–orbit coupling, which narrows the ground state's gap by 0.10 eV. Unless it is said below, a deep level stays put while those edges move, so its depth changes by that edge's shift.", "The level (+1/−1) takes more than one electron at once (negative U), and there the charge 0 lies 0.22 eV higher by a hydrogen-like estimate.", "At a charge of +1, it has 1 Se at 1.49 Å. At a charge of −1, it has 1 Zn at 1.66 Å and 1 Hg at 2.04 Å, and one Zn atom has moved 0.8 Å towards it."]}, "run_times": {"this_property": ["Our DFT code, r²SCAN single point, 2 runs (16 atoms): 26 s (36 k-points) and 62 s (96 k-points) on 4 vCPUs (Intel Xeon).", "Our DFT code, r²SCAN single point with band energies (16 atoms, 36 k-points, bands at 72 k-points): 19 s on 16 vCPUs (AMD EPYC).", "Our DFT code, r²SCAN single point with band energies, 2 runs (16 atoms): 12 s (36 k-points, bands at 5 k-points) and 51 s (54 k-points, bands at 4 k-points) on 4 vCPUs.", "Our DFT code, HSE06 single point (16 atoms, 54 k-points): 4.9 min on 16 vCPUs (AMD EPYC).", "Our DFT code, r²SCAN DFPT Γ-point phonons, permittivity and Born charges with their ground state (16 atoms, 72 k-points, 150-point k-mesh for the density and further k-points of its own for the field's response): 16 min on 4 vCPUs (Intel Xeon 6975P-C).", "pydefect, finite-size charge corrections, 16 runs: 2 to 4 s each on 4 vCPUs (AMD EPYC), summing to 41 s.", "Its runs, timed or not, include those on the perfect crystal, and any on an element, but not those behind its hull of competing phases."]}}